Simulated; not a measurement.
{"formula": "Rb2TlYCl6", "space_group": "P2_1/c", "property": "effective masses", "method": {"name": "r²SCAN+rVV10 without spin–orbit coupling or phonons, as the bare bands' conductivity masses, averaged over each edge's carriers at 300 K", "program": "The DFT code and BoltzTraP2 26.3.1", "known_error": "Without spin–orbit coupling, masses in compounds of Tl, Pb, Bi, Po or At can be far off, and in our tests on two lead chalcogenides were about four times the measured ones or more."}, "notes": ["A carrier's mass is the harmonic mean over directions.", "The distance to the next band is the least at one k-point, among the states within 0.1 eV of the edge.", "Spin–orbit coupling on its heavy atoms can change the masses markedly.", "Spin–orbit coupling splits a degenerate valence top, and can make the holes' density-of-states mass lighter.", "Coordinates of k are in the reciprocal axes of the conventional cell.", "The remaining notes are on the crystal's structure and ground state.", "The gap of a halide in r²SCAN+rVV10 is typically 25 to 35% too narrow, by our tests.", "With spin–orbit coupling a gap in r²SCAN+rVV10 is usually too narrow, so it needn't be nearer the real one than the gap without."], "structure": {"cell": {"a": 7.378, "b": 8.145, "c": 12.744, "beta": 122.61}, "sites": [["Rb", "4e", 0.2119, 0.0838, 0.7483], ["Tl", "2a", 0, 0, 0], ["Y", "2d", 0.5, 0, 0.5], ["Cl", "4e", 0.1567, 0.1673, 0.4518], ["Cl", "4e", 0.2772, 0.723, 0.4354], ["Cl", "4e", 0.3914, 0.0458, 0.269]], "relaxed_in": "r²SCAN+rVV10", "starting_structure": "a calculated one from the Alexandria database"}, "values": {"electron_mass_mₑ": 1.1, "electron_masses_by_direction_mₑ": {"along b": 0.7, "at 2° from a": 1.1, "at 2° from the normal to the ab plane": 2.0}, "electron_density_of_states_mass_mₑ": 1.1, "effective_density_of_conduction_states_at_300_K_per_cm3": 2.9e+19, "conduction_bottom_at": "zone-boundary point k = (0.5, 0, 0)", "distance_to_the_next_conduction_band_eV": 0.03, "hole_mass_mₑ": 2.2, "hole_masses_by_direction_mₑ": {"at 14° from [10−1]": 2.0, "at 20° from [101]": 2.3, "along b": 2.4}, "hole_density_of_states_mass_mₑ": 3.8, "effective_density_of_valence_states_at_300_K_per_cm3": 1.8e+20, "valence_top_at": "zone-boundary point k = (0, 0.5, 0.5)", "distance_to_the_next_valence_band_eV": 0.0}, "ground_state": {"method": "r²SCAN+rVV10", "program": "dft", "energy_above_hull_meV_per_atom": 23, "magnetic_order": "none"}, "notes_on_the_results": {"notes": ["Two bands meet at the valence top, to within 5 meV."]}, "run_times": {"this_property": ["r²SCAN+rVV10 single point with band energies, 6 runs (20 atoms, 18 k-points): from 7 s (bands at 32 k-points) to 31 s (bands at 320 k-points) on 16 vCPUs (AMD EPYC), summing to 2.0 min.", "BoltzTraP2, band interpolation and Boltzmann transport (20 atoms, 8 bands, 497 irreducible k-points): 17 s on 4 vCPUs (AMD EPYC).", "Together these used 33 vCPU-minutes."]}}